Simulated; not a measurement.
{"material": "amorphous Al₂Si₂O₇ on monolayer MoS₂", "family": "amorphous insulators on monolayer channels", "design": {"channel": "MoS2", "host": "Al", "guest": "Si", "share": 0.5, "nitrogen": 0}, "what": "one periodic stack of amorphous Al₂Si₂O₇ and monolayer MoS₂, with two interfaces", "formula": "Al24Mo12H8O88S24Si24", "method": "A stack is periodic, with one perfect trigonal prismatic sheet of 12 formula units between the two faces of a film of the insulator. The film was melted and quenched alone by the learned potential PET-MAD, with every mass set to 25 u, and four hydrogens on each face, which extra anions balance (two H₂O in an oxide). Restraints kept it within 21 Å, the anions apart, and each hydrogen on an anion near its face. That potential, with D3's dispersion, laid the sheet on the film and set the stack's height. Then r²SCAN+rVV10 relaxed its atoms for up to about eight steps at Γ, and r²SCAN at one other k-point lined up the sheet and the film's middle by the potentials at their atoms. The insulator's edges are medians over 6 cells of the glass alone, which PET-MAD quenched and r²SCAN relaxed. They are from PBE0 with 1/ε∞ of exact exchange, in one snapshot of PET-MAD's zero-point and 300 K vibrations. The sheet is cut from the 2H crystal, as r²SCAN+rVV10 relaxes that. Its edges are the free sheet's in HSE06, each moved as spin–orbit coupling moves r²SCAN's. The code is our DFT code, but for the crystal, the spin–orbit shifts and the glass's ε∞, which are VASP's.", "check_against_measurements": {"summary": "This method failed its check, against 20 barriers for holes by photoemission on MoS₂ and WS₂ of one or more layers. A change of insulator was 1.31 eV off (root mean square), where 0.5 was allowed and predicting no change gives 1.28. The values were 1.0 eV off, and the worst, one each of TiO₂ and ZnO, 2.5 eV. Three changes of channel on silica were 0.95 eV off, against 0.57. Six conduction edges by internal photoemission were from 0.4 eV too low to 1.4 eV too high. These figures are from before hydrogen was tethered to the anions in the melt. The channel's gap, which the barrier for electrons subtracts, is unchecked, as are the density, the permittivity and the bonds.", "properties": {}}, "caveats": ["The barriers rest on the dipoles of the film's faces, which the potential and the assumed amount of hydrogen set, and the standard errors leave that out. The potential feels no long-range field, and nothing keeps a film unpolarised. So a stack's barriers are for the film's middle, between faces whose own can differ by 2 eV. An insulator that is grown on a sheet may meet it quite differently, and its screening of the sheet's gap isn't included.", "A stack has a gap if r²SCAN gives it over 0.3 eV at its one k-point. The others are averaged in, and the mean is unsound if they are the majority.", "By our own rule, a cell is partly crystallised if its cations' strongest Bragg peak is over half a perfect crystal's. Glassy ones have 0.15 to 0.4 of it, and some lie between.", "The hybrid's gaps of these glasses can miss those of real films by about 2 eV either way. Silica's is 9.9 eV against a measured 8.9 (Afanas'ev and Stesmans, 2000).", "The quick quench leaves defects in some films, such as molecules of water, or silicon with under four anions."], "against_photoemission": "This very pair wasn't compared. In the check's Al₂O₃ on monolayer MoS₂, the insulator's conduction edge over the channel's valence edge is 0.31 eV above one group's measured value, and the barrier for holes is 0.61 eV below one group's measured value. In the check's Al₂O₃ on multilayer MoS₂, the barrier for holes is within 0.1 eV of the median of 2 series of measurements (whose values span 0.0 eV). In the check's SiO₂ on monolayer MoS₂, the insulator's conduction edge over the channel's valence edge is 1.41 eV above one group's measured value. In the check's SiO₂ on multilayer MoS₂, the insulator's conduction edge over the channel's valence edge is 0.97 eV above one group's measured value. In the check's Al₀.₅₇Hf₀.₄₃O₁.₇₂ on multilayer MoS₂, the barrier for holes is 0.18 eV below one group's measured value. In the check's Al₀.₇₁Hf₀.₂₉O₁.₆₅ on multilayer MoS₂, the barrier for holes is 0.25 eV below one group's measured value. This design may miss by another amount.", "this_stack": {"electron_barrier_ev": 2.138, "hole_barrier_ev": 4.327, "r2scan_gap_at_one_k_point_ev": 2.126}, "mean_of_all_stacks": {"electron_barrier_ev": 2.692, "hole_barrier_ev": 3.774, "percent_with_a_gap": 100.0}, "partly_crystallised": false, "strongest_bragg_peak_of_the_cations": 0.253, "closest_pair_across_without_hydrogen": {"atoms": "S–O", "angstrom": 2.96}, "hydrogens_on_no_anion": 0, "oxygens_with_two_or_more_hydrogens": 1, "silicons_with_under_four_anions": 0, "quench_ps": 13.8, "structure_from_learned_potential": {"lattice_angstrom": [[11.0, 0.0, 0.0], [-5.5, 9.526, 0.0], [0.0, 0.0, 27.254]], "sites_fractional": [["Mo", 0.1673, 0.672, 0.0535], ["S", 0.8341, 0.3385, 0.9964], ["S", 0.8347, 0.339, 0.1101], ["Mo", 0.3345, 0.0048, 0.0537], ["S", 0.0014, 0.6724, 0.9962], ["S", 0.0005, 0.6715, 0.1105], ["Mo", 0.1692, 0.1721, 0.0536], ["S", 0.8349, 0.8388, 0.9964], ["S", 0.8343, 0.8382, 0.1105], ["Mo", 0.3357, 0.5059, 0.0536], ["S", 0.0017, 0.1709, 0.9966], ["S", 0.0017, 0.1725, 0.1103], ["Mo", 0.5004, 0.8376, 0.0542], ["S", 0.1681, 0.5051, 0.9963], ["S", 0.167, 0.5044, 0.11], ["Mo", 0.503, 0.339, 0.0532], ["S", 0.1686, 0.0053, 0.997], ["S", 0.1685, 0.0056, 0.1108], ["Mo", 0.6686, 0.6716, 0.0533], ["S", 0.3366, 0.3407, 0.997], ["S", 0.3368, 0.3396, 0.1099], ["Mo", 0.834, 0.0044, 0.0536], ["S", 0.502, 0.6725, 0.9966], ["S", 0.5026, 0.6713, 0.1107], ["Mo", 0.6674, 0.171, 0.0534], ["S", 0.3347, 0.8388, 0.9967], ["S", 0.3333, 0.8383, 0.1109], ["Mo", 0.8349, 0.5059, 0.0532], ["S", 0.5008, 0.1707, 0.9963], ["S", 0.5014, 0.1719, 0.1104], ["Mo", 0.0014, 0.8383, 0.0536], ["S", 0.6691, 0.5059, 0.9961], ["S", 0.6689, 0.5057, 0.1103], ["Mo", 0.0009, 0.338, 0.0532], ["S", 0.6659, 0.0027, 0.9973], ["S", 0.6679, 0.0055, 0.1109], ["O", 0.0235, 0.0608, 0.8439], ["O", 0.4179, 0.0457, 0.7574], ["O", 0.6346, 0.1363, 0.696], ["O", 0.5972, 0.5743, 0.4293], ["O", 0.7861, 0.7165, 0.7131], ["Al", 0.2388, 0.8948, 0.7384], ["O", 0.87, 0.0054, 0.5665], ["O", 0.683, 0.1959, 0.309], ["O", 0.934, 0.9563, 0.6622], ["O", 0.6161, 0.418, 0.3536], ["Si", 0.7549, 0.6759, 0.4661], ["Al", 0.7353, 0.1438, 0.8481], ["Al", 0.5185, 0.1648, 0.2892], ["Si", 0.1617, 0.07, 0.8683], ["Al", 0.7374, 0.6825, 0.7741], ["Si", 0.0728, 0.0445, 0.7003], ["O", 0.1636, 0.97, 0.7018], ["Al", 0.9571, 0.079, 0.3385], ["O", 0.2915, 0.3324, 0.2167], ["Si", 0.391, 0.5172, 0.7956], ["O", 0.1198, 0.8795, 0.3461], ["O", 0.786, 0.1194, 0.9053], ["Si", 0.715, 0.1858, 0.4775], ["O", 0.3012, 0.8249, 0.5187], ["O", 0.2324, 0.7366, 0.7165], ["O", 0.1711, 0.4478, 0.3702], ["Si", 0.4332, 0.4453, 0.4462], ["Al", 0.1868, 0.7681, 0.4711], ["Al", 0.8601, 0.0474, 0.6248], ["O", 0.9051, 0.517, 0.5785], ["Si", 0.3389, 0.2591, 0.2586], ["Si", 0.9162, 0.0308, 0.7996], ["Si", 0.2144, 0.6192, 0.2492], ["O", 0.4571, 0.2428, 0.696], ["O", 0.704, 0.2269, 0.4216], ["O", 0.1409, 0.8412, 0.7919], ["O", 0.518, 0.8555, 0.4552], ["O", 0.8538, 0.1245, 0.3779], ["O", 0.1265, 0.4632, 0.2709], ["Si", 0.165, 0.8156, 0.8491], ["Al", 0.1645, 0.5664, 0.7432], ["O", 0.6539, 0.647, 0.5165], ["Si", 0.4478, 0.3191, 0.3532], ["Al", 0.584, 0.7997, 0.6061], ["O", 0.6695, 0.8665, 0.3804], ["O", 0.7904, 0.8611, 0.7962], ["O", 0.6471, 0.4246, 0.5582], ["O", 0.4534, 0.3863, 0.4971], ["O", 0.1202, 0.6719, 0.2201], ["Al", 0.8431, 0.4813, 0.7428], ["Al", 0.6146, 0.8417, 0.7882], ["O", 0.4233, 0.477, 0.6715], ["O", 0.2852, 0.7174, 0.2973], ["Si", 0.1077, 0.3217, 0.6618], ["O", 0.5637, 0.8498, 0.2906], ["O", 0.9502, 0.2125, 0.6491], ["O", 0.8372, 0.9494, 0.3], ["O", 0.9733, 0.9908, 0.3921], ["Al", 0.7587, 0.9377, 0.5185], ["O", 0.8913, 0.5108, 0.6815], ["O", 0.1763, 0.215, 0.6826], ["Si", 0.0719, 0.3799, 0.3228], ["O", 0.5795, 0.8844, 0.7312], ["O", 0.1891, 0.6397, 0.4352], ["O", 0.8038, 0.3332, 0.508], ["O", 0.5867, 0.1672, 0.8378], ["Al", 0.7895, 0.2382, 0.3679], ["Si", 0.3691, 0.5128, 0.6231], ["O", 0.4096, 0.6652, 0.3828], ["O", 0.098, 0.8457, 0.4512], ["Si", 0.7983, 0.4653, 0.5326], ["O", 0.5863, 0.861, 0.5469], ["Al", 0.6742, 0.3622, 0.8265], ["O", 0.3047, 0.1359, 0.8311], ["O", 0.3307, 0.6304, 0.2102], ["O", 0.8383, 0.7017, 0.407], ["O", 0.0796, 0.6547, 0.8649], ["O", 0.1019, 0.4164, 0.8681], ["Al", 0.8256, 0.9906, 0.4221], ["Al", 0.4131, 0.0572, 0.8241], ["O", 0.8264, 0.3582, 0.8479], ["O", 0.3732, 0.3845, 0.7651], ["O", 0.2198, 0.0981, 0.2704], ["O", 0.665, 0.6799, 0.3215], ["O", 0.9283, 0.7271, 0.6316], ["O", 0.374, 0.3551, 0.3087], ["O", 0.204, 0.4028, 0.6144], ["O", 0.7976, 0.8514, 0.4688], ["O", 0.3433, 0.4525, 0.8509], ["O", 0.7821, 0.5562, 0.7901], ["O", 0.5585, 0.6516, 0.7894], ["O", 0.426, 0.9152, 0.6585], ["O", 0.7904, 0.0788, 0.4749], ["Si", 0.4278, 0.8599, 0.3076], ["Si", 0.6872, 0.834, 0.3185], ["Al", 0.6886, 0.5932, 0.3697], ["O", 0.138, 0.4362, 0.7022], ["O", 0.1282, 0.6594, 0.6266], ["O", 0.5556, 0.3911, 0.8574], ["O", 0.3807, 0.3262, 0.4047], ["Al", 0.4777, 0.9096, 0.5104], ["Si", 0.2616, 0.5604, 0.4112], ["O", 0.457, 0.9119, 0.3647], ["Al", 0.2533, 0.0043, 0.3138], ["Al", 0.0199, 0.8558, 0.3983], ["O", 0.237, 0.2027, 0.9048], ["O", 0.8334, 0.115, 0.8019], ["Si", 0.5088, 0.8253, 0.3993], ["Al", 0.3795, 0.3154, 0.865], ["O", 0.0015, 0.5048, 0.7735], ["O", 0.403, 0.6794, 0.6275], ["Si", 0.9622, 0.5981, 0.6307], ["O", 0.0667, 0.2343, 0.3109], ["Si", 0.5443, 0.1898, 0.7262], ["O", 0.0076, 0.0615, 0.7501], ["O", 0.3365, 0.8948, 0.8535], ["O", 0.4142, 0.1569, 0.3424], ["Al", 0.3664, 0.329, 0.7058], ["Si", 0.8274, 0.7716, 0.6582], ["Al", 0.9992, 0.4894, 0.8391], ["O", 0.5916, 0.9257, 0.8385], ["O", 0.5721, 0.0911, 0.5064], ["O", 0.1202, 0.9114, 0.8833], ["O", 0.9255, 0.3746, 0.3356], ["Al", 0.2884, 0.7446, 0.6531], ["O", 0.6968, 0.7424, 0.6248], ["O", 0.4578, 0.5156, 0.577], ["O", 0.6708, 0.3196, 0.7581], ["O", 0.8289, 0.5848, 0.4895], ["O", 0.3177, 0.4928, 0.4528], ["O", 0.6765, 0.9634, 0.6416], ["O", 0.3996, 0.9801, 0.2824], ["O", 0.2958, 0.5854, 0.7828], ["Si", 0.576, 0.9727, 0.6849], ["Si", 0.5553, 0.4921, 0.5394], ["O", 0.4852, 0.2585, 0.2461], ["H", 0.0559, 0.6866, 0.2396], ["H", 0.7633, 0.2661, 0.2905], ["H", 0.1975, 0.3153, 0.2223], ["H", 0.3568, 0.5588, 0.2129], ["H", 0.8592, 0.201, 0.9209], ["H", 0.4988, 0.8915, 0.853], ["H", 0.2024, 0.4329, 0.8593], ["H", 0.1058, 0.4272, 0.9035]]}, "structure_after_r2scan": {"lattice_angstrom": [[11.0, 0.0, 0.0], [-5.5, 9.526, 0.0], [0.0, 0.0, 27.254]], "sites_fractional": [["Mo", 0.1923, 0.6858, 0.054], ["S", 0.8592, 0.3526, 0.9969], ["S", 0.8598, 0.3531, 0.1111], ["Mo", 0.3596, 0.0192, 0.0542], ["S", 0.0266, 0.6869, 0.9964], ["S", 0.0255, 0.6865, 0.1109], ["Mo", 0.1941, 0.1872, 0.054], ["S", 0.8599, 0.8538, 0.9965], ["S", 0.8596, 0.8525, 0.1113], ["Mo", 0.3603, 0.52, 0.0539], ["S", 0.0267, 0.1858, 0.9968], ["S", 0.0274, 0.1867, 0.1115], ["Mo", 0.5254, 0.8519, 0.0548], ["S", 0.193, 0.5193, 0.9964], ["S", 0.1927, 0.5188, 0.1109], ["Mo", 0.5275, 0.3532, 0.0538], ["S", 0.1936, 0.0203, 0.9971], ["S", 0.1932, 0.0199, 0.1114], ["Mo", 0.6932, 0.6864, 0.0537], ["S", 0.3615, 0.3544, 0.9969], ["S", 0.3618, 0.354, 0.1108], ["Mo", 0.8597, 0.0195, 0.0543], ["S", 0.5263, 0.6869, 0.9967], ["S", 0.5269, 0.6853, 0.1115], ["Mo", 0.6925, 0.185, 0.0542], ["S", 0.3595, 0.8523, 0.9969], ["S", 0.3583, 0.8519, 0.1117], ["Mo", 0.8597, 0.5202, 0.0537], ["S", 0.5264, 0.1853, 0.9965], ["S", 0.5264, 0.1861, 0.1113], ["Mo", 0.0264, 0.8533, 0.0538], ["S", 0.6932, 0.5201, 0.9963], ["S", 0.6935, 0.52, 0.1111], ["Mo", 0.0266, 0.3524, 0.0539], ["S", 0.6909, 0.0164, 0.9977], ["S", 0.6929, 0.0192, 0.112], ["O", 0.0224, 0.0649, 0.8418], ["O", 0.4158, 0.0497, 0.7574], ["O", 0.6304, 0.1396, 0.6951], ["O", 0.5854, 0.5649, 0.4297], ["O", 0.7878, 0.7211, 0.713], ["Al", 0.2363, 0.8988, 0.7387], ["O", 0.8627, 0.0031, 0.5659], ["O", 0.6716, 0.1872, 0.3086], ["O", 0.9318, 0.9582, 0.6609], ["O", 0.6042, 0.4085, 0.354], ["Si", 0.7448, 0.6686, 0.4659], ["Al", 0.7415, 0.1585, 0.8473], ["Al", 0.5062, 0.1543, 0.2888], ["Si", 0.16, 0.0761, 0.8677], ["Al", 0.7346, 0.6869, 0.7737], ["Si", 0.0694, 0.047, 0.6994], ["O", 0.1607, 0.9732, 0.7018], ["Al", 0.949, 0.0691, 0.3383], ["O", 0.2653, 0.3093, 0.2185], ["Si", 0.3885, 0.5218, 0.7958], ["O", 0.1129, 0.8647, 0.3493], ["O", 0.8147, 0.1488, 0.902], ["Si", 0.7063, 0.179, 0.4772], ["O", 0.2931, 0.8173, 0.5187], ["O", 0.2296, 0.7407, 0.7161], ["O", 0.1599, 0.4381, 0.3706], ["Si", 0.4223, 0.4358, 0.4472], ["Al", 0.1777, 0.7595, 0.4714], ["Al", 0.8558, 0.0483, 0.6241], ["O", 0.8994, 0.5143, 0.5783], ["Si", 0.3185, 0.2427, 0.2608], ["Si", 0.9128, 0.0345, 0.7985], ["Si", 0.2225, 0.6048, 0.2484], ["O", 0.4532, 0.2463, 0.6961], ["O", 0.697, 0.2213, 0.4214], ["O", 0.1384, 0.8463, 0.7918], ["O", 0.5105, 0.8467, 0.4552], ["O", 0.841, 0.112, 0.3766], ["O", 0.1141, 0.4543, 0.271], ["Si", 0.1634, 0.8219, 0.8492], ["Al", 0.1616, 0.57, 0.7429], ["O", 0.6459, 0.6426, 0.5165], ["Si", 0.4362, 0.3077, 0.3543], ["Al", 0.5798, 0.8002, 0.6067], ["O", 0.6605, 0.8546, 0.3804], ["O", 0.7871, 0.8652, 0.7952], ["O", 0.6404, 0.4221, 0.5595], ["O", 0.4446, 0.3811, 0.4988], ["O", 0.1488, 0.6658, 0.2121], ["Al", 0.8404, 0.4852, 0.7429], ["Al", 0.6108, 0.8454, 0.7879], ["O", 0.4175, 0.4802, 0.6724], ["O", 0.2831, 0.7063, 0.2967], ["Si", 0.1031, 0.3235, 0.6618], ["O", 0.561, 0.8483, 0.2907], ["O", 0.9462, 0.2132, 0.6485], ["O", 0.8318, 0.9362, 0.3004], ["O", 0.9652, 0.9823, 0.3923], ["Al", 0.7512, 0.9322, 0.5182], ["O", 0.8865, 0.5126, 0.6811], ["O", 0.1728, 0.2179, 0.6821], ["Si", 0.0611, 0.3714, 0.3227], ["O", 0.5755, 0.8881, 0.7306], ["O", 0.181, 0.6323, 0.4353], ["O", 0.7927, 0.3255, 0.5089], ["O", 0.5878, 0.1731, 0.8374], ["Al", 0.7784, 0.2276, 0.3671], ["Si", 0.3637, 0.5147, 0.6236], ["O", 0.4008, 0.6539, 0.3835], ["O", 0.084, 0.8333, 0.4532], ["Si", 0.7897, 0.4595, 0.533], ["O", 0.5796, 0.8572, 0.547], ["Al", 0.6718, 0.3687, 0.8262], ["O", 0.3057, 0.1421, 0.8316], ["O", 0.3473, 0.6036, 0.218], ["O", 0.8262, 0.6932, 0.4071], ["O", 0.0788, 0.6605, 0.8644], ["O", 0.0947, 0.4121, 0.8638], ["Al", 0.8163, 0.9821, 0.4216], ["Al", 0.4137, 0.0631, 0.8247], ["O", 0.825, 0.3654, 0.8461], ["O", 0.367, 0.3868, 0.7655], ["O", 0.2016, 0.0822, 0.2745], ["O", 0.6511, 0.6679, 0.3212], ["O", 0.9238, 0.7275, 0.6302], ["O", 0.3585, 0.3416, 0.3105], ["O", 0.1992, 0.4045, 0.6142], ["O", 0.7892, 0.845, 0.4686], ["O", 0.347, 0.463, 0.8516], ["O", 0.7777, 0.5595, 0.7897], ["O", 0.5557, 0.6553, 0.7879], ["O", 0.4223, 0.9183, 0.6573], ["O", 0.7819, 0.0723, 0.4743], ["Si", 0.4214, 0.8514, 0.3075], ["Si", 0.6796, 0.8243, 0.3182], ["Al", 0.6759, 0.5837, 0.3699], ["O", 0.1327, 0.4383, 0.702], ["O", 0.1237, 0.6606, 0.6263], ["O", 0.5538, 0.395, 0.8582], ["O", 0.3713, 0.3143, 0.4065], ["Al", 0.4694, 0.9016, 0.51], ["Si", 0.2515, 0.5507, 0.4112], ["O", 0.448, 0.9006, 0.3651], ["Al", 0.2427, 0.9904, 0.3161], ["Al", 0.0094, 0.8453, 0.3997], ["O", 0.2312, 0.2104, 0.9036], ["O", 0.8308, 0.1196, 0.8007], ["Si", 0.5004, 0.8142, 0.3994], ["Al", 0.3781, 0.323, 0.8658], ["O", 0.9994, 0.5113, 0.7732], ["O", 0.3984, 0.6813, 0.6277], ["Si", 0.9573, 0.5983, 0.6302], ["O", 0.0551, 0.2253, 0.311], ["Si", 0.5412, 0.1932, 0.7259], ["O", 0.0015, 0.065, 0.7482], ["O", 0.3345, 0.9009, 0.8535], ["O", 0.4043, 0.146, 0.3433], ["Al", 0.3618, 0.3317, 0.7064], ["Si", 0.8254, 0.7738, 0.6577], ["Al", 0.9983, 0.4957, 0.8392], ["O", 0.5898, 0.9282, 0.8385], ["O", 0.5626, 0.083, 0.5056], ["O", 0.118, 0.9177, 0.8831], ["O", 0.9148, 0.3652, 0.3361], ["Al", 0.2842, 0.748, 0.6527], ["O", 0.6926, 0.7435, 0.6253], ["O", 0.4543, 0.5168, 0.5781], ["O", 0.6677, 0.3231, 0.7576], ["O", 0.8172, 0.5759, 0.4893], ["O", 0.3053, 0.4815, 0.4531], ["O", 0.6725, 0.9652, 0.6411], ["O", 0.3882, 0.9692, 0.2833], ["O", 0.293, 0.5896, 0.7825], ["Si", 0.5719, 0.9759, 0.6842], ["Si", 0.5482, 0.4888, 0.5403], ["O", 0.465, 0.2444, 0.247], ["H", 0.0766, 0.6818, 0.2246], ["H", 0.7517, 0.2559, 0.2895], ["H", 0.1669, 0.2808, 0.2211], ["H", 0.3462, 0.5148, 0.217], ["H", 0.8132, 0.2073, 0.928], ["H", 0.4989, 0.8931, 0.8543], ["H", 0.1989, 0.4414, 0.8605], ["H", 0.0571, 0.346, 0.8911]]}, "definitions": "The barrier for holes is the channel's valence edge less the insulator's, and that for electrons is the insulator's conduction edge less the channel's. By our own rule, the glass's valence edge passes over one filled level for every 20 anions, which in oxides usually puts it 0.2 to 0.7 eV under the highest, and with nitrogen can put it further. Its conduction edge passes over up to as many empty levels that are spread over fewer than ten atoms.", "run_times": ["r²SCAN and HSE06 on the channel in our DFT code, 2 runs (3 to 12 atoms): 8 to 30 s each on 16 vCPUs (AMD EPYC, Intel Xeon).", "melt, quench and vibrations of the glass with PET-MAD, 6 runs (121 atoms): 1,973 to 2,787 s each on 4 vCPUs (AMD EPYC).", "r²SCAN relaxation of the glass in our DFT code, 6 runs (121 atoms): 88 to 274 s each on 16 vCPUs (AMD EPYC).", "levels of the glass in our DFT code, once with HSE06 and twice with dielectric-dependent PBE0, 6 runs (121 atoms): 221 to 248 s each on 16 vCPUs (AMD EPYC).", "melt and quench of the film with PET-MAD, 16 runs (144 atoms): 880 to 1,830 s each on 4 vCPUs (AMD EPYC, Intel Xeon).", "relaxation of the sheet on the film with PET-MAD and D3, 16 runs (180 atoms): 346 to 1,349 s each on 4 vCPUs (AMD EPYC, Intel Xeon).", "r²SCAN+rVV10 relaxation of the stack in our DFT code, 16 runs (180 atoms): 44 to 125 s each on 16 vCPUs (AMD EPYC, Intel Xeon)."]}